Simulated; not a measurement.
{"formula": "Y2CuP2O", "space_group": "C2/m", "property": "band gap under pressure", "method": {"name": "r²SCAN, from cells of slightly less and more volume with the shape and atoms relaxed, at 0 K", "program": "dft", "known_error": "In our tests of r²SCAN on nine mostly stiff crystals without moments, the gap's dE/d ln V was on average 1.0 eV from the measured one and its dE/dP 7 meV per GPa, though a soft crystal's error per GPa can be many times that."}, "notes": ["The remaining notes are on the crystal's structure and ground state.", "r²SCAN puts Cu's and Ag's filled d levels too high, so such a compound's gap is typically 0.6 to 1.1 eV too narrow, and can close."], "caution": "Some of these results are doubtful; see the notes after them.", "values": {"gap_slope_with_pressure_meV_per_GPa": -11.5, "gap_slope_with_log_volume_eV": 1.15, "least_direct_gap_slope_with_log_volume_eV": 0.96, "hydrostatic_bulk_modulus_GPa": 99.7}, "structure": {"cell": {"a": 14.441, "b": 3.992, "c": 10.129, "beta": 134.25}, "sites": [["Y", "4i", 0.1234, 0, 0.4422], ["Y", "4i", 0.175, 0, 0.1419], ["Cu", "4i", 0.3578, 0, 0.1116], ["P", "4i", 0.1497, 0, 0.7684], ["P", "4i", 0.4725, 0, 0.8656], ["O", "4i", 0.2848, 0, 0.439]], "relaxed_in": "r²SCAN", "starting_structure": "a guess, made by putting other elements into a known structure and scaling its cell"}, "ground_state": {"method": "r²SCAN", "program": "dft", "energy_above_hull_meV_per_atom": 34, "band_gap_eV": 0.09, "magnetic_order": "none"}, "notes_on_the_results": {"notes": ["With 1% less and more volume (steps of 0.01 in ln V), and the shape and atoms relaxed, the pressure changes by +1.02 and −0.97 GPa, which is a bulk modulus of 99.7 GPa. Each 1% of volume changes a by 0.28%, b by 0.18% and c by 0.50%, and the angles too.", "The r²SCAN gap changes by −12 meV when squeezed and by +11 meV when stretched, so dE/d ln V is 1.15 eV and dE/dP is −11.5 meV per GPa.", "The least direct gap changes by −10 meV when squeezed and by +9 meV when stretched, so its dE/d ln V is 0.96 eV and its dE/dP is −9.6 meV per GPa.", "A slope of under 1 eV in the volume is within the method's error, so even its sign is unsure.", "The remaining notes are on the crystal's structure and ground state.", "The crystal's relaxation moved far from the starting structure."]}, "run_times": {"this_property": ["r²SCAN relaxation in a fixed cell, 7 runs (12 atoms, 180 k-points): from 10 s (1 step) to 21 s (5 steps) on 16 vCPUs (AMD EPYC), summing to 1.8 min.", "r²SCAN single point with band energies, 3 runs (12 atoms, 120 k-points, bands at 187 k-points): 13 to 16 s each on 16 vCPUs (AMD EPYC), summing to 45 s.", "Together these used 41 vCPU-minutes."]}}